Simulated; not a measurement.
{"formula": "Mg4P6N12Te", "space_group": "I-43m", "property": "band gap", "method": {"name": "HSE06, without phonons or spin–orbit coupling, but for the values that name the coupling", "program": "dft"}, "notes": ["The change that spin–orbit coupling makes to the gap is from HSE06 made self-consistent with it."], "structure": {"cell": {"a": 8.411}, "sites": [["Mg", "8c", 0.1874, 0.1874, 0.1874], ["P", "12d", 0.25, 0.5, 0], ["N", "24g", 0.1451, 0.1451, 0.4256], ["Te", "2a", 0, 0, 0]], "relaxed_in": "r²SCAN", "starting_structure": "a guess, made by putting other elements into another crystal's structure, and relaxing or resizing it with learned potentials"}, "values": {"band_gap_eV": 6.09, "gap_type": "direct", "valence_top_at": "Γ", "conduction_bottom_at": "Γ", "least_direct_gap_eV": 6.09, "band_gap_with_spin_orbit_eV": 5.93, "least_direct_gap_with_spin_orbit_eV": 5.93}, "ground_state": {"method": "r²SCAN", "program": "dft", "energy_above_hull_meV_per_atom": 0, "band_gap_eV": 5.49, "band_gap_with_spin_orbit_eV": 5.36, "magnetic_order": "none"}, "notes_on_the_results": {"on_the_method": {"known_error": "In our tests on 19 crystals other than halides to which it gave over 6 eV, HSE06 missed the measured gap, mostly an edge of absorption, by 0.65 eV on average, and was usually too narrow."}}, "run_times": {"this_property": ["HSE06 single point with band energies (23 atoms, 3×3×3 k-mesh, bands at 4 k-points): 31 s on 16 vCPUs (AMD EPYC).", "HSE06 single point (23 atoms, 3×3×3 k-mesh): 18 s on 16 vCPUs (AMD EPYC).", "HSE06+SOC single point (23 atoms, 3×3×3 k-mesh): 1.8 min on 16 vCPUs (AMD EPYC).", "Together these used 42 vCPU-minutes."]}}